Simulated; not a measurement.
{"material": "amorphous SiO₂/largely crystalline HfO₂ with an oxide layer of 50% Ga and 50% Y", "family": "dipole layers between amorphous silica and largely crystalline hafnia", "design": {"dopant": "Ga", "codopant": "Y", "share": 50}, "added_cations_1e14_per_cm2": {"Ga": 3.63, "Y": 3.63}, "method": "Learned potentials made this structure. NEP89 quenched the two films, and PET-MAD relaxed them, and then, with every mass set to 25 u, melted the middle of the stack at 5000 K, held it at 3200 K for 4.5 ps, cooled it to 1400 K in 9 ps and then to 100 K, and relaxed it. r²SCAN at 500 eV (PAW, Γ point, dipole correction) then relaxed it for up to 12 steps, towards 0.12 eV/Å. Atoms tagged 0 stayed where the potentials put them, and those tagged 2 moved as one body. The undoped stacks' and crystalline oxides' values were calculated beforehand in the DFT code, with the same PAW files. A threshold shift is the vacuum step of a blank, which is the same stack with a layer of HfO₂, less this stack's.", "check_against_measurements": "This method missed its check: for six elements, differences between mean shifts were 0.32 V off, where 0.25 was allowed and predicting no change gives 0.44. That supports a large change's direction, and not its size. The other quantities are unchecked. No measured shift was compared for Ga. Measured with Y alone, in other stacks: −0.14 V for 0.1 nm of its oxide, and −0.22 V for 0.7 nm (Zheng et al., IEEE Transactions on Electron Devices, 2022).", "limits": "There is no silicon channel, gate metal or fixed charge, and the layer was put at the interface by hand. The potentials have no explicit long-range electrostatics. PET-MAD's energies favour large dipoles more than r²SCAN's do, so it probably exaggerates differences between layers. The slab's free faces can set its gap. The melt's height is fixed by an assumed volume for each oxide, which the added thickness mostly repeats.", "note": "This is one small glass. Its step scatters from glass to glass by 0.6 to 1.2 V, depending on the layer, so only the mean of many is a prediction. A state's shares are as the DFT code divides it among the atoms, and another division would give other shares.", "zero_of_the_shifts": "The blank only adds HfO₂ to HfO₂, which should shift nothing, yet its vacuum step lies 0.26 ± 0.05 V from that of the stack with no layer, for an unknown cause. So the zero of these shifts is unsure by about that much, and those from the blank were mostly more negative than the measured ones. This layer's mean shift is negative from the blank and positive from the stack with no layer, so the calculation doesn't show which way it moves a threshold.", "threshold_shift_of_all_cells_V": {"mean": -0.249, "standard_error": 0.071, "cells": 126, "mean_from_the_stack_with_no_layer": 0.009}, "r2SCAN": {"vacuum_step_hafnia_less_silica_eV": -2.106, "slab_gap_eV": 4.148, "highest_filled_state_shares": {"O": 0.95, "Si": 0.01, "Hf": 0.02, "Y": 0.02, "Ga": 0.01}, "lowest_empty_state_shares": {"O": 0.4, "Si": 0.0, "Hf": 0.6, "Y": 0.0, "Ga": 0.0}, "threshold_shift_V": 0.606, "largest_force_left_eV_per_angstrom": 0.115, "dopants": {"Ga": {"effective_coordination_number": 3.88, "oxygen_bond_angstrom": 1.846, "share_of_its_oxygens_on_Si": 0.53, "share_of_its_oxygens_on_Hf": 0.4}, "Y": {"effective_coordination_number": 5.71, "oxygen_bond_angstrom": 2.294, "share_of_its_oxygens_on_Si": 0.53, "share_of_its_oxygens_on_Hf": 0.42}}, "Si_O_Si_bridges": 43, "oxygens_on_one_Si": 11, "O_O_bonds": 0}, "structure_from_the_learned_potentials": {"cell_angstrom": [10.5, 10.5, 29.0], "elements": "O Si O O O O Si O O O Si O O O Si O O Si O Si O Si O O O Si O Si Si O Si Si O O O O Si O O O O O Si O O O O O Si Si Si Si O O O O O O O O Si O O Si Si Si O O Si O Si O O Hf O Hf Hf Hf Hf O Hf O Hf Hf O O Hf O Hf O Hf O Hf O O Hf O O O Hf O Hf O O O O O O O O O O Hf O O O O O O O O O O O Hf Hf Hf O Hf O O Hf O O O O Hf O Hf O Hf O O O O Y Y O O O O Y O Y Ga Ga Ga O O Ga O O O O", "tags": "01010000100110100100010101110100001000111101111011010101101111101001001111221122122112121211222211111221222112212122211112221221111212111222212111111111111111111111", "positions_angstrom": [[2.121, 7.28, 5.404], [6.281, 10.354, 12.568], [10.264, 1.556, 8.139], [5.643, 6.078, 15.679], [2.691, 8.242, 7.894], [8.355, 8.876, 6.959], [4.831, 10.38, 6.288], [0.05, 10.174, 6.178], [0.84, 7.184, 12.61], [6.27, 8.581, 8.527], [0.687, 0.964, 6.916], [2.461, 9.02, 11.948], [1.324, 2.361, 10.105], [10.127, 7.461, 5.775], [2.04, 7.491, 11.557], [0.096, 8.623, 8.191], [5.405, 4.219, 6.554], [6.055, 5.696, 10.207], [1.073, 3.748, 7.744], [0.381, 2.865, 8.898], [3.674, 9.359, 5.71], [0.254, 3.664, 13.951], [3.021, 3.514, 5.881], [8.298, 3.443, 11.798], [0.8, 4.905, 5.42], [8.344, 8.693, 13.94], [5.995, 1.46, 17.933], [6.746, 4.908, 15.822], [0.868, 6.426, 5.988], [8.776, 7.326, 13.174], [1.425, 3.586, 6.169], [3.498, 0.993, 8.511], [4.831, 1.484, 5.814], [4.603, 10.494, 7.88], [6.806, 1.252, 13.243], [6.742, 6.724, 6.797], [9.913, 8.779, 6.729], [4.023, 2.496, 8.113], [3.43, 0.785, 10.088], [3.15, 3.551, 11.468], [6.729, 9.834, 11.079], [10.13, 5.165, 13.784], [6.857, 8.356, 7.041], [5.302, 4.93, 11.42], [3.144, 6.325, 11.638], [9.676, 3.721, 9.533], [7.495, 5.048, 9.916], [1.055, 6.288, 7.607], [3.812, 4.901, 12.095], [9.975, 6.346, 12.67], [1.317, 7.613, 8.497], [5.904, 8.716, 10.113], [0.813, 2.128, 5.766], [0.755, 6.862, 16.179], [2.126, 0.716, 7.658], [4.638, 10.375, 12.608], [3.727, 4.832, 13.685], [6.137, 9.443, 6.045], [9.449, 2.691, 14.304], [1.424, 7.411, 10.068], [3.489, 10.196, 11.343], [0.862, 3.071, 12.579], [9.63, 5.689, 11.257], [5.452, 5.758, 7.168], [8.781, 4.437, 10.648], [3.242, 7.932, 6.376], [4.287, 6.706, 6.561], [4.371, 9.071, 10.411], [4.372, 2.923, 6.57], [5.309, 5.519, 8.774], [1.994, 2.423, 11.585], [6.248, 7.237, 10.683], [4.401, 1.738, 19.795], [7.952, 5.552, 18.384], [2.641, 3.181, 21.575], [4.392, 4.595, 22.06], [4.445, 5.263, 17.755], [9.71, 2.861, 19.419], [4.391, 9.842, 22.074], [6.146, 5.707, 21.78], [6.121, 8.01, 19.54], [9.64, 3.177, 21.579], [0.891, 4.592, 22.06], [2.738, 8.022, 19.534], [7.804, 4.243, 19.907], [2.641, 0.455, 21.778], [9.617, 8.256, 19.493], [4.39, 8.468, 23.546], [0.938, 0.235, 18.109], [7.888, 3.22, 23.533], [4.364, 0.216, 18.224], [7.643, 0.622, 16.127], [9.642, 1.926, 23.162], [2.641, 8.429, 21.59], [4.388, 3.223, 23.531], [0.892, 9.84, 22.074], [7.943, 1.761, 19.54], [7.92, 7.004, 19.852], [0.9, 1.743, 19.627], [0.921, 5.496, 18.197], [6.166, 9.281, 17.915], [7.893, 4.593, 22.064], [0.891, 6.027, 23.591], [7.907, 9.548, 19.897], [4.392, 0.784, 23.591], [6.139, 3.182, 21.576], [6.139, 8.43, 21.591], [0.875, 4.296, 19.955], [6.588, 4.152, 17.387], [0.892, 0.783, 23.592], [0.894, 3.221, 23.531], [3.824, 1.954, 14.556], [2.642, 7.174, 23.17], [2.918, 6.663, 17.631], [7.897, 6.026, 23.594], [9.641, 0.45, 21.783], [6.144, 0.455, 21.78], [0.96, 6.99, 19.531], [9.726, 4.324, 18.031], [2.706, 1.35, 17.96], [0.873, 9.547, 19.882], [9.643, 5.705, 21.776], [9.64, 8.426, 21.589], [4.392, 6.028, 23.59], [6.132, 2.824, 19.476], [7.89, 9.84, 22.076], [6.142, 1.931, 23.161], [9.613, 9.515, 17.889], [2.642, 2.822, 19.458], [2.57, 9.209, 17.847], [2.493, 4.247, 18.045], [2.642, 1.931, 23.16], [4.353, 9.518, 19.886], [2.64, 5.707, 21.775], [4.624, 4.27, 19.56], [1.16, 0.055, 15.971], [7.904, 0.281, 18.114], [7.892, 0.781, 23.596], [9.643, 7.173, 23.17], [0.892, 8.468, 23.546], [6.143, 7.176, 23.171], [4.368, 6.966, 19.782], [7.887, 8.467, 23.547], [6.746, 9.139, 13.653], [9.485, 6.853, 17.956], [5.703, 8.401, 15.828], [5.708, 1.89, 15.701], [1.339, 3.598, 15.137], [2.417, 0.958, 12.223], [8.222, 5.552, 16.119], [9.747, 1.484, 17.718], [2.922, 0.041, 14.498], [6.155, 6.566, 18.072], [9.671, 0.789, 15.396], [9.423, 7.002, 16.093], [2.293, 7.906, 16.352], [7.801, 2.831, 13.36], [8.165, 8.214, 15.515], [6.808, 3.711, 14.699], [3.185, 3.627, 14.924], [9.346, 9.897, 13.787], [3.501, 8.37, 15.124], [4.64, 10.467, 16.134], [4.352, 3.804, 16.363]]}, "structure_after_r2SCAN": {"cell_angstrom": [10.5, 10.5, 29.0], "elements": "O Si O O O O Si O O O Si O O O Si O O Si O Si O Si O O O Si O Si Si O Si Si O O O O Si O O O O O Si O O O O O Si Si Si Si O O O O O O O O Si O O Si Si Si O O Si O Si O O Hf O Hf Hf Hf Hf O Hf O Hf Hf O O Hf O Hf O Hf O Hf O O Hf O O O Hf O Hf O O O O O O O O O O Hf O O O O O O O O O O O Hf Hf Hf O Hf O O Hf O O O O Hf O Hf O Hf O O O O Y Y O O O O Y O Y Ga Ga Ga O O Ga O O O O", "tags": "01010000100110100100010101110100001000111101111011010101101111101001001111221122122112121211222211111221222112212122211112221221111212111222212111111111111111111111", "positions_angstrom": [[2.121, 7.28, 5.404], [6.302, 10.243, 12.462], [10.264, 1.556, 8.139], [5.644, 5.814, 15.564], [2.691, 8.242, 7.894], [8.355, 8.876, 6.959], [4.831, 10.38, 6.288], [0.05, 10.174, 6.178], [0.891, 7.07, 12.607], [6.27, 8.581, 8.527], [0.687, 0.964, 6.916], [2.514, 8.934, 11.978], [1.269, 2.376, 10.139], [10.127, 7.461, 5.775], [2.08, 7.412, 11.548], [0.096, 8.623, 8.191], [5.405, 4.219, 6.554], [6.04, 5.686, 10.216], [1.073, 3.748, 7.744], [0.381, 2.865, 8.898], [3.674, 9.359, 5.71], [0.265, 3.598, 13.957], [3.021, 3.514, 5.881], [8.32, 3.323, 11.667], [0.8, 4.905, 5.42], [8.377, 8.495, 13.707], [6.06, 1.061, 17.653], [6.713, 4.607, 15.664], [0.868, 6.426, 5.988], [8.757, 7.175, 12.838], [1.425, 3.586, 6.169], [3.498, 0.993, 8.511], [4.831, 1.484, 5.814], [4.603, 10.494, 7.88], [6.861, 1.104, 13.153], [6.742, 6.724, 6.797], [9.913, 8.779, 6.729], [4.023, 2.496, 8.113], [3.424, 0.789, 10.086], [3.226, 3.426, 11.413], [6.724, 9.802, 10.962], [10.106, 5.093, 13.752], [6.857, 8.356, 7.041], [5.329, 4.867, 11.424], [3.155, 6.216, 11.582], [9.578, 3.671, 9.372], [7.53, 5.15, 9.967], [1.055, 6.288, 7.607], [3.824, 4.796, 12.062], [10.036, 6.216, 12.552], [1.317, 7.613, 8.497], [5.855, 8.684, 10.073], [0.813, 2.128, 5.766], [0.788, 6.55, 15.898], [2.126, 0.716, 7.658], [4.666, 10.304, 12.534], [3.654, 4.695, 13.645], [6.137, 9.443, 6.045], [9.469, 2.589, 14.212], [1.437, 7.415, 10.071], [3.475, 10.151, 11.301], [0.976, 3.029, 12.632], [9.849, 5.467, 11.161], [5.452, 5.758, 7.168], [8.796, 4.373, 10.563], [3.242, 7.932, 6.376], [4.287, 6.706, 6.561], [4.318, 9.048, 10.336], [4.372, 2.923, 6.57], [5.309, 5.519, 8.774], [2.026, 2.355, 11.57], [6.145, 7.226, 10.71], [4.485, 1.304, 19.511], [8.066, 5.139, 18.147], [2.723, 2.708, 21.287], [4.474, 4.122, 21.773], [4.506, 4.969, 17.638], [9.779, 2.441, 19.133], [4.473, 9.369, 21.786], [6.228, 5.234, 21.493], [6.217, 7.604, 19.256], [9.722, 2.704, 21.291], [0.973, 4.119, 21.773], [2.774, 7.619, 19.222], [7.915, 3.795, 19.644], [2.723, -0.018, 21.49], [9.703, 7.825, 19.205], [4.472, 7.995, 23.258], [0.994, -0.161, 17.833], [7.97, 2.746, 23.246], [4.438, -0.183, 17.954], [7.707, 0.276, 15.864], [9.724, 1.453, 22.875], [2.723, 7.956, 21.303], [4.47, 2.75, 23.244], [0.974, 9.367, 21.786], [8.002, 1.325, 19.264], [8.039, 6.583, 19.613], [0.966, 1.308, 19.352], [0.991, 5.071, 17.869], [6.206, 8.856, 17.602], [7.975, 4.12, 21.776], [0.973, 5.554, 23.304], [7.944, 9.104, 19.602], [4.474, 0.311, 23.303], [6.221, 2.709, 21.289], [6.221, 7.957, 21.303], [0.919, 3.853, 19.664], [6.673, 3.756, 17.182], [0.974, 0.309, 23.305], [0.976, 2.748, 23.244], [3.729, 1.73, 14.474], [2.724, 6.7, 22.882], [2.942, 6.276, 17.321], [7.979, 5.553, 23.307], [9.723, -0.024, 21.495], [6.226, -0.018, 21.493], [1.028, 6.546, 19.229], [9.803, 3.904, 17.734], [2.779, 0.952, 17.686], [0.978, 9.099, 19.599], [9.725, 5.232, 21.489], [9.722, 7.953, 21.302], [4.474, 5.555, 23.302], [6.211, 2.424, 19.18], [7.972, 9.367, 21.788], [6.224, 1.457, 22.874], [9.685, 9.119, 17.638], [2.719, 2.393, 19.188], [2.628, 8.821, 17.534], [2.595, 3.875, 17.852], [2.724, 1.458, 22.872], [4.427, 9.076, 19.6], [2.722, 5.234, 21.488], [4.687, 3.847, 19.393], [1.157, -0.238, 15.719], [7.964, -0.129, 17.826], [7.974, 0.308, 23.308], [9.725, 6.7, 22.882], [0.974, 7.995, 23.258], [6.225, 6.703, 22.884], [4.402, 6.528, 19.414], [7.969, 7.994, 23.26], [6.769, 8.965, 13.47], [9.559, 6.456, 17.664], [5.704, 8.115, 15.473], [5.713, 1.606, 15.456], [1.318, 3.558, 15.184], [2.386, 0.856, 12.17], [8.21, 5.228, 15.9], [9.803, 1.092, 17.451], [2.918, -0.243, 14.325], [6.276, 6.104, 17.927], [9.711, 0.586, 15.144], [9.456, 6.632, 15.798], [2.345, 7.511, 16.038], [7.84, 2.698, 13.219], [8.245, 7.905, 15.24], [6.745, 3.478, 14.486], [3.178, 3.423, 14.857], [9.359, 9.71, 13.533], [3.53, 8.062, 14.832], [4.693, 10.145, 15.849], [4.459, 3.527, 16.203]]}, "run_times": ["melt and quench of 2 cells with the learned potential PET-MAD, 64 runs (164 atoms): 1,965 to 5,488 s each on 4 vCPUs (AMD EPYC, Intel Xeon).", "r²SCAN relaxation, 127 runs (164 atoms): 103 to 983 s each on 16 vCPUs (AMD EPYC, Intel Xeon).", "HSE06 single point, 4 runs (164 atoms): 441 to 606 s each on 16 vCPUs (AMD EPYC)."]}